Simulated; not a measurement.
{"series": "CH3CH(CH2)O*, on the clean faces of conductors", "what_changes": "the face", "about": "These values are gathered from the members' own records, and the series may have further members that aren't given here. A pair of members is compared in the methods that have both. The methods disagree on it if two put it in opposite orders, each by more than any stated margin, and it's otherwise too close to tell if one is within that margin. Signs are counted likewise. A percentage is null where the mean size is within the margin. Agreement between methods doesn't show that they're right.", "quantities": [{"quantity": "the energy of 3 CH4(g) + H2O(g) → CH3CH(CH2)O* + 4 H2(g), in eV", "methods_and_checks": ["Plane-wave PAW DFT. rev-vdW-DF2 made the structures and vibrations, from starts that learned potentials proposed, and r²SCAN+rVV10, optB88-vdW and RPBE are single points on those structures. optB88-vdW is close kin to rev-vdW-DF2, so their agreement shows little, and RPBE has no dispersion, so it binds large fragments too weakly. A star marks what is adsorbed. Each fragment is alone in its cell on a clean face, where a film that grows is crowded and rough. Energies are electronic, with no zero-point energy unless they say so. Against 9 binding energies of H, O and small molecules on Ru, Rh and Ir, derived from measurements, the mean absolute error was 0.33 eV (29% of the mean size) in rev-vdW-DF2, 0.49 (43%) in r²SCAN+rVV10, 0.33 (29%) in optB88-vdW and 0.29 (25%) in RPBE. In rev-vdW-DF2, all of them were too strong. RPBE's error is mostly that of NH₃ and two alkanes, which it binds too weakly or not at all. In rev-vdW-DF2, 7 differences between them of over 0.2 eV (0.61 on average) were 25% off, and 100% had the right sign. So rev-vdW-DF2 missed our pass mark (0.2 eV and 25%, with differences under 50% off and 85% right in sign). Trends between faces are barely tested. No measured case had a halogen, a precursor or a large ligand, or was on Mo or a compound."], "members": [{"member": "C54-TiSi₂(131)", "rev-vdW-DF2": 0.56, "r²SCAN+rVV10": 0.78, "optB88-vdW": 0.49, "RPBE": 1.94}, {"member": "Ti₅Si₃(0001)", "note": "It has no spin in r²SCAN+rVV10, which would make the slab a stronger magnet. Its energy includes rev-vdW-DF2's change with spin less the clean slab's, of -0.02 eV. It had the program's warning on its electronic state: unconfirmed state. In DFT 1 of its 4 starts didn't stay whole, and the lowest of those became CH3CHCH2* + O*, so this minimum may be a high and short-lived one, whose energy is no guide to how strongly the face binds it.", "rev-vdW-DF2": -0.01, "r²SCAN+rVV10": 0.18, "optB88-vdW": -0.05, "RPBE": 1.74}], "agreement": {"margin": 0.05, "all methods but RPBE": {"on_each_member's_sign": {"agree": 1, "disagree": 0, "too_close_to_tell": 1}, "on_each_pair's_order": {"agree": 1, "disagree": 0}}, "all methods": {"on_each_member's_sign": {"agree": 1, "disagree": 0, "too_close_to_tell": 1}, "on_each_pair's_order": {"agree": 1, "disagree": 0}}, "r²SCAN+rVV10 against rev-vdW-DF2": {"on_each_member's_sign": {"agree": 1, "disagree": 0, "too_close_to_tell": 1}, "on_each_pair's_order": {"agree": 1, "disagree": 0}, "mean_difference": 0.205, "mean_absolute_difference_as_percent_of_the_mean_size": 71.9, "mean_absolute_difference_in_changes_between_members_as_percent_of_their_mean_size": 5.3}, "optB88-vdW against rev-vdW-DF2": {"on_each_member's_sign": {"agree": 1, "disagree": 0, "too_close_to_tell": 1}, "on_each_pair's_order": {"agree": 1, "disagree": 0}, "mean_difference": -0.055, "mean_absolute_difference_as_percent_of_the_mean_size": 19.3, "mean_absolute_difference_in_changes_between_members_as_percent_of_their_mean_size": 5.3}, "RPBE against rev-vdW-DF2": {"on_each_member's_sign": {"agree": 1, "disagree": 0, "too_close_to_tell": 1}, "on_each_pair's_order": {"agree": 1, "disagree": 0}, "mean_difference": 1.56, "mean_absolute_difference_as_percent_of_the_mean_size": 549.1, "mean_absolute_difference_in_changes_between_members_as_percent_of_their_mean_size": 64.9}}}]}